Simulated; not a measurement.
{"formula": "ZnGaAlO4", "space_group": "Imma", "property": "Seebeck coefficient against doping and temperature", "of": {"carriers": "holes"}, "method": {"name": "Boltzmann equation at a constant relaxation time, on r²SCAN's bands with spin–orbit coupling", "program": "The DFT code and BoltzTraP2 26.3.1"}, "notes": ["BoltzTraP2 interpolated the bands from 420 k-points that symmetry leaves distinct, and misses further points near the edges by about 4 meV.", "Each mass is that of one parabolic band with as many holes and the same conductivity or Seebeck coefficient.", "The values without an axis are for grains of all orientations side by side.", "While one sign of carrier conducts, the coefficient depends on how the relaxation time changes with energy, and not on its length. The second set of values has scattering in proportion to the density of states, which in doped crystals missed measurements by more, nearly always falling short, and sometimes had the wrong sign.", "Doping only moves the Fermi level in the static crystal's bands, which is crude at 10²¹ per cm³. Phonon drag and polarons are left out, and whether the crystal can be so doped or so heated isn't calculated.", "The remaining notes are on the crystal's structure and ground state.", "The gap in r²SCAN is typically 20 to 30% too narrow, by our tests."], "caution": "Some of these results are doubtful; see the notes after them.", "structure": {"cell": {"a": 5.76, "b": 5.835, "c": 8.22}, "sites": [["Zn", "4e", 0, 0.25, 0.6266], ["Ga", "4a", 0, 0, 0], ["Al", "4c", 0.25, 0.25, 0.25], ["O", "8h", 0, 0.0309, 0.2414], ["O", "8i", 0.2298, 0.25, 0.0176]], "relaxed_in": "r²SCAN", "starting_structure": "a calculated one from the Alexandria database"}, "values": {"net_doping_per_cm3": [1e+18, 1e+19, 1e+20, 1e+21], "seebeck_coefficient_microvolt_per_K": {"300 K": [776, 578, 381, 196], "600 K": [858, 659, 461, 265], "900 K": [902, 704, 505, 308]}, "seebeck_coefficient_with_scattering_by_density_of_states_microvolt_per_K": {"300 K": [652, 455, 262, 108], "600 K": [794, 596, 399, 214], "900 K": [868, 670, 472, 280]}, "seebeck_coefficient_by_axis_microvolt_per_K": {"a": {"300 K": [812, 613, 416, 221], "600 K": [874, 676, 477, 279], "900 K": [912, 714, 516, 318]}, "b": {"300 K": [749, 551, 355, 176], "600 K": [843, 645, 447, 252], "900 K": [892, 693, 495, 299]}, "c": {"300 K": [788, 590, 392, 199], "600 K": [860, 662, 463, 266], "900 K": [903, 705, 506, 309]}}, "conductivity_over_relaxation_time_1e18_per_ohm_m_s": {"300 K": [0.014, 0.14, 1.3, 12], "600 K": [0.0093, 0.093, 0.92, 8.8], "900 K": [0.0075, 0.075, 0.75, 7.3]}, "conductivity_over_relaxation_time_by_axis_1e18_per_ohm_m_s": {"a": {"300 K": [0.011, 0.11, 1.1, 11], "600 K": [0.0089, 0.089, 0.89, 8.7], "900 K": [0.0077, 0.077, 0.77, 7.5]}, "b": {"300 K": [0.019, 0.19, 1.9, 16], "600 K": [0.011, 0.11, 1.1, 10], "900 K": [0.0085, 0.085, 0.85, 8.2]}, "c": {"300 K": [0.011, 0.11, 1.1, 11], "600 K": [0.0078, 0.078, 0.78, 7.4], "900 K": [0.0064, 0.064, 0.64, 6.2]}}, "fermi_level_below_the_valence_band_top_eV": {"300 K": [-0.16, -0.1, -0.04, 0.03], "600 K": [-0.39, -0.27, -0.15, -0.03], "900 K": [-0.64, -0.47, -0.29, -0.1]}, "conductivity_mass_in_electron_masses": {"300 K": [2.1, 2.1, 2.1, 2.3], "600 K": [3.0, 3.0, 3.1, 3.2], "900 K": [3.7, 3.7, 3.8, 3.9]}, "seebeck_mass_in_electron_masses": {"300 K": [8.9, 8.9, 9.0, 9.2], "600 K": [8.4, 8.4, 8.4, 8.3], "900 K": [7.9, 7.9, 7.9, 7.8]}, "highest_power_factor_over_relaxation_time_1e10_W_per_m_K2_s": {"300 K": 48, "600 K": 62, "900 K": 69}, "doping_at_that_power_factor_per_cm3": {"300 K": 1e+21, "600 K": 1e+21, "900 K": 1e+21}, "seebeck_coefficient_at_that_power_factor_microvolt_per_K": {"300 K": 196, "600 K": 265, "900 K": 308}, "gap_of_these_bands_eV": 3.92}, "ground_state": {"method": "r²SCAN", "program": "dft", "energy_above_hull_meV_per_atom": 8, "magnetic_order": "none"}, "notes_on_the_results": {"notes": ["The bands have a gap of 3.92 eV, against a gap of 3.93 eV without spin–orbit coupling.", "Within 0.3 eV of their top, the valence bands have maxima at a point near k = (0.46, 0, 0) (2 valleys), at a point near k = (0.21, 0.17, 0.37) (8 valleys, 0.04 eV lower), at Γ (one valley, 0.12 eV lower), at Γ (one valley, 0.15 eV lower) and further off at other points. Here k is in the reciprocal axes of the conventional cell. Valleys with a barrier of under 15 meV between them count as one.", "The highest power factor is sought among the dopings of 10¹⁷ to 10²¹ per cm³ that give the coefficient the carriers' own sign, and leave the Fermi level within 0.5 eV of the gap. At 300, 600 and 900 K it is still rising at one of those limits."], "on_the_method": {"known_error": "In our only tests with gaps over 1 eV in r²SCAN, on three oxides and TiCoSb, whose gaps reach 2.2 eV, it fell short of all 14 measured coefficients, typically by a third."}}, "run_times": {"this_property": ["r²SCAN+SOC single point with band energies, 3 runs (14 atoms, 4×4×4 k-mesh): from 12 s (bands at 58 k-points) to 46 s (bands at 275 k-points) on 16 vCPUs (AMD EPYC), summing to 77 s.", "BoltzTraP2, band interpolation and Boltzmann transport (14 atoms, 12 bands, 420 irreducible k-points): 6 s on 4 vCPUs (AMD EPYC).", "BoltzTraP2, band interpolation and search for valleys (14 atoms, 12 bands, 420 irreducible k-points): 3 s on 4 vCPUs (AMD EPYC).", "Together these used 21 vCPU-minutes."]}}